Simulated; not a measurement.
{"formula": "C22H18Cl4O4", "space_group": "C2/m", "property": "band gap", "method": {"name": "HSE06, without phonons or spin–orbit coupling, but for the values that name the coupling", "program": "dft", "known_error": ""}, "notes": ["Coordinates of k are in the reciprocal axes of the conventional cell."], "values": {"band_gap_eV": 0.72, "gap_type": "direct", "valence_top_at": "zone-boundary point k = (0.5, 0.5, 0)", "conduction_bottom_at": "zone-boundary point k = (0.5, 0.5, 0)", "least_direct_gap_eV": 0.72, "band_gap_with_spin_orbit_eV": 0.71}, "structure": {"cell": {"a": 19.37, "b": 6.192, "c": 8.761, "beta": 109.84}, "sites": [["C", "4i", 0.0267, 0, 0.3674], ["C", "4i", 0.0471, 0, 0.6639], ["C", "4i", 0.0792, 0, 0.5343], ["C", "4i", 0.2803, 0, 0.129], ["C", "4i", 0.3091, 0, 0.4296], ["C", "4i", 0.3301, 0, 0.7298], ["C", "4i", 0.3347, 0, 0.297], ["C", "4i", 0.3582, 0, 0.5904], ["C", "4i", 0.4092, 0, 0.3268], ["C", "4i", 0.4325, 0, 0.6142], ["C", "4i", 0.4607, 0, 0.4855], ["H", "4i", 0.2163, 0, 0.479], ["H", "4i", 0.3076, 0, 0.0388], ["H", "4i", 0.3758, 0, 0.8445], ["H", "4i", 0.4273, 0, 0.2229], ["H", "4i", 0.4695, 0, 0.7386], ["H", "8j", 0.2036, 0.3575, 0.2734], ["H", "8j", 0.2553, 0.3584, 0.8912], ["O", "4i", 0.1463, 0, 0.5661], ["O", "4i", 0.2361, 0, 0.3898], ["Cl", "4i", 0.0628, 0, 0.2147], ["Cl", "4i", 0.1086, 0, 0.8576]], "relaxed_in": "r²SCAN+rVV10", "starting_structure": "a measured one from the Crystallography Open Database"}, "ground_state": {"method": "r²SCAN+rVV10", "program": "dft", "energy_above_hull_meV_per_atom": 230, "band_gap_eV": 0.4, "magnetic_order": "none"}, "notes_on_the_results": {"notes": ["The valence bands are as high at a point near k = (0.03, 0.45, −0.46), to within 0.01 eV.", "The gap with spin–orbit coupling is HSE06's, less the 0.01 eV that the coupling takes from the gap in r²SCAN on this structure."]}, "run_times": {"this_property": ["HSE06 single point with band energies (48 atoms, 36 k-points, bands at 5 k-points): 31 s on 32 vCPUs (Intel Xeon).", "r²SCAN single point, 2 runs (48 atoms): 3 s (24 k-points) and 18 s (100 k-points) on 16 vCPUs.", "r²SCAN single point with band energies, 2 runs (48 atoms, 48 k-points): 18 s (bands at 105 k-points) and 20 s (bands at 43 k-points) on 16 vCPUs (Intel Xeon).", "r²SCAN+SOC single point with band energies (48 atoms, 36 k-points, with a search for the band edges over many further k-points): 17 s on 16 vCPUs (AMD EPYC).", "Together these used 37 vCPU-minutes.", "Of these, the runs added for a study of the band edges with spin–orbit coupling (methods run: r²SCAN, r²SCAN+SOC) used 20 vCPU-minutes.", "A calculation may also rest on runs that weren't added for it."]}}